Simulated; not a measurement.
{"fragment": "N2", "formula": "N2", "covered_by": "NH*, 8 in the cell, or 7.9 a nm²", "face": "Rh(111)", "about": "Part of a network of reactions for the thermal atomic layer deposition of Rh on itself. The slab was cut from the crystal at rev-vdW-DF2's lattice (a = 3.811 Å), and is 6.6 Å thick, with its lowest 50% of atoms held. In rev-vdW-DF2's tests of this slab with Cl, CO and an adatom, a finer k-mesh than the energies' moved an energy of adsorption by up to 0.01 eV (0.6%), a wider cell (where the site was the same) by 0.04 eV (2.1%), and more held layers by 0.06 eV (3.0%), where the percentages are of those energies' mean size. The clean slab has no moment in rev-vdW-DF2, but r²SCAN+rVV10 has a magnetic state that is 3 meV an atom lower, which isn't used.", "method": "Plane-wave PAW DFT in our DFT code. rev-vdW-DF2 made the structures and vibrations, from starts that learned potentials proposed, and r²SCAN+rVV10, optB88-vdW and RPBE are single points on those structures. optB88-vdW is close kin to rev-vdW-DF2, so their agreement shows little. RPBE has no dispersion, so it binds large fragments too weakly, to the slab and to each other. A star marks what is adsorbed. Energies are electronic, with no zero-point energy unless they say so. PET-MAD ran with D3 dispersion. The slab is Rh64, with its lowest 32 atoms held, in a cell of 1.01 nm² by 25 Å, with a dipole correction. Its k-mesh is 2×2 shifted for structures and 3×3 shifted for energies, which are extrapolated from a Gaussian smearing of 0.2 eV. Each energy had a search for lower electronic states. rev-vdW-DF2's also tested for a magnet, and the other methods have spin only where it found one. In a bond or a structure the slab's atoms are marked (s) and the layer's (l), and z is from the slab's highest atom under the layer alone. Atoms count as bonded within 1.22 times the sum of their covalent radii plus 0.1 Å, and hollows of different stacking aren't told apart. Wavenumbers are with the slab held still, so by the reduced mass the stretch of a bond to one of its atoms is too low, by up to about half where that atom is much the lighter. The layer is held still too, so the stretch of a heavy atom's bond to one of its light atoms can be several times too low. The layer's copies are spectators, and whatever the equation names is added to them. Every structure has that same count, which stay whole on the slab but are arranged anew, and its energy is taken against the layer alone, as its own search arranged it, which needn't be the lowest way. What is added can squeeze the spectators into the rest of a small cell, which can cost more than on a wide face at this coverage. Only a metal atom that is added, bare or in a complex, may bond to spectators, and not if one of its ligands is their like. Any other bond to one counts as another species, and so as another step. Whether such a layer would form, or last at a process's temperature, isn't tested here.", "the_layer_alone_in_rev-vdW-DF2": {"copies_by_their_bonds": {"N to 3 Rh": 8}}, "known_errors": ["Against 9 binding energies of H, O and small molecules on Ru, Rh and Ir, derived from measurements, the mean absolute error was 0.33 eV (29% of the mean size) in rev-vdW-DF2, 0.49 (43%) in r²SCAN+rVV10, 0.33 (29%) in optB88-vdW and 0.29 (25%) in RPBE. In rev-vdW-DF2, all of them were too strong. RPBE's error is mostly that of NH₃ and two alkanes, which it binds too weakly or not at all. In rev-vdW-DF2, 7 differences between them of over 0.2 eV (0.61 on average) were 25% off, and 100% had the right sign. So rev-vdW-DF2 missed our pass mark (0.2 eV and 25%, with differences under 50% off and 85% right in sign). Trends between faces are barely tested. No measured case had a halogen, a precursor or a large ligand, or was on Mo or a compound.", "That check is of clean faces. Among spectators only two values were checked, water's binding among O on Ru and CO's barrier to burning among O on Rh (with 0.44 of a layer, against the measured 0.5), and the mean absolute error was 0.18 eV (20% of the mean size) in rev-vdW-DF2, 0.33 (37%) in r²SCAN+rVV10, 0.18 (21%) in optB88-vdW and 0.27 (30%) in RPBE. These are too few for a pass.", "A lower arrangement may exist. A fragment that is no step's reactant has seldom had such a start.", "Of 161 random states and tops on covered faces, a search twice as long from another seed found one lower by over 0.1 eV for 29 (18%), by 1.12 eV at most, and only a higher one for 25. It found one for 1 of the 2 that had none.", "In 14 random cases with no spin in the narrower cells, VASP's r²SCAN+rVV10 gave the saddles' heights over their two ends within 0.008 eV of this program's on average (1.0% of their mean size), and 0.04 eV at worst."], "search": "The learned potential PET-MAD relaxed 56 starts, and then 32 changes to the lowest. Some were set aside, as two spectators came within bonding distance (1 start). Another learned potential relaxed the lowest again. DFT relaxed 5 of the proposed structures.", "reaction": "N2(g) → N2*", "its_energy_eV": {"covered": {"rev-vdW-DF2": -0.27, "r²SCAN+rVV10": -0.4, "optB88-vdW": -0.24, "RPBE": 0.41, "range": "0.81 eV, 245% of their mean size (0.16 eV without RPBE)", "signs": "differ, but only by RPBE's"}, "clean": {"rev-vdW-DF2": -0.64, "r²SCAN+rVV10": -0.76, "optB88-vdW": -0.63, "RPBE": -0.21}}, "rise_from_the_clean_face_eV": {"rev-vdW-DF2": 0.37, "r²SCAN+rVV10": 0.35, "optB88-vdW": 0.39, "RPBE": 0.62, "range": "0.27 eV, 62% of their mean size (0.04 eV without RPBE)", "signs": "agree"}, "in_rev-vdW-DF2": {"bonded": "N to 1 Rh", "bonded_on_the_clean_face": "N to 1 Rh", "bonds_to_the_slab_Å": {"N1–Rh(s)": [1.9]}, "own_bonds_Å": {"N1–N2": 1.13}, "bader_charge_e": -0.29, "bader_charges_e": {"N1": -0.22, "N2": -0.07}, "work_function_eV": {"the_layer_alone": 2.96, "with_it": 3.35}, "wavenumbers_cm-1": "74 75 340 349 353 2083", "to_the_nearest_spectators_Å": ["N1–N(l) 3.16", "N1–N(l) 3.16", "N1–N(l) 3.19"], "structure_Å": "N1 0.00 0.00 1.87; N2 0.00 0.01 2.99; Rh(s) 0.00 -0.05 -0.04; N(l) -2.69 1.49 1.15; N(l) 2.69 1.49 1.14; N(l) 0.01 -3.10 1.11"}, "run_times": ["a search for a fragment's layers with the learned potential PET-MAD (104 atoms): 1,187 s on 16 vCPUs (AMD EPYC).", "anneals by molecular dynamics, and relaxations with a learned potential, and not DFT (80 atoms): 91 s on one shared H100.", "relaxations with a learned potential, and not DFT, 2 runs (80 to 82 atoms): 1 s each on one shared H100.", "rev-vdW-DF2 relaxation of a slab in our DFT code, 9 runs (80 to 82 atoms): 41 to 188 s each on 16 vCPUs (AMD EPYC).", "rev-vdW-DF2 single point on a slab in our DFT code, with a search for lower electronic states, 4 runs (80 to 82 atoms): 19 to 257 s each on 16 vCPUs (AMD EPYC).", "a search for a fragment's poses with the learned potential PET-MAD (66 atoms): 75 s on 16 vCPUs (AMD EPYC).", "a search for a fragment's poses among spectators with the learned potential PET-MAD (82 atoms): 140 s on 16 vCPUs (AMD EPYC).", "r²SCAN+rVV10 single point on a slab in our DFT code, with a search for lower electronic states, 2 runs (80 to 82 atoms): 135 to 146 s each on 16 vCPUs (AMD EPYC).", "optB88-vdW single point on a slab in our DFT code, with a search for lower electronic states, 2 runs (80 to 82 atoms): 44 to 50 s each on 16 vCPUs (AMD EPYC).", "RPBE single point on a slab in our DFT code, with a search for lower electronic states, 2 runs (80 to 82 atoms): 35 s each on 16 vCPUs (AMD EPYC).", "rev-vdW-DF2 force constants of an adsorbate by finite differences in our DFT code (82 atoms): 198 s on 16 vCPUs (AMD EPYC)."]}